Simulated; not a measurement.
{"title": "Selective deposition: binding and first reactions of aniline on amorphous Si₃N₄ with 4.3 NH₂ and 4.3 NH per nm²", "notation": "A star marks what is bound to the surface.", "series": [{"series": "Selective deposition: aniline on each surface", "what_changes": "the surface"}, {"series": "Selective deposition: each inhibitor on amorphous Si₃N₄ with 4.3 NH₂ and 4.3 NH per nm²", "what_changes": "the inhibitor"}], "method": {"slab": "The slab was cut from a glass that learned NEP potentials quenched from the melt, and that r²SCAN+rVV10 relaxed to zero stress. Its lower part is held, and the cut bonds there are capped with H. The learned PET-MAD-S 1.6 annealed both the glass and the slab's top, and r²SCAN+rVV10 then chose among several forms. For this record DFT relaxed all but the 39 held atoms of the slab's 105 (Si₃₁N₄₆H₂₈), in a periodic cell of 10.73 by 10.87 Å at 87° (1.16 nm²) that is 30 Å high.", "dft": "Plane-wave PAW DFT, with a cutoff of 510 eV (around which the plane waves fade out), the Γ point alone, Gaussian smearing of 0.01 eV and a dipole correction. Each gas is one molecule in a box, at the same cutoff. Structures were converged on r²SCAN+rVV10's own forces, to 0.03 eV/Å unless a doubt says otherwise, by our optimiser, in which a learned potential only chooses the next point. Each energy is then a single point with a search for lower electronic states, magnetic ones included. The values in HSE06-D3(BJ), optB88-vdW, rev-vdW-DF2 and ωB97M-V are such single points on r²SCAN+rVV10's structures, and not those methods' own minima or saddles.", "search_for_poses": "Poses of the whole molecule were proposed by the learned potential PET-MAD-S 1.6.0 and another learned potential, from 240 starts and by brief heating. DFT relaxed 7 of the lowest. The bound state is the lowest that stayed whole, of those and of the reactions' own starts, and a lower one may exist.", "search_for_reactions": "The sorts of reaction were chosen by rule, from the molecule's groups and the face's sites. Each was searched with the potential PET-MAD (PET-MAD-S 1.6, learned from r²SCAN without spin), with D3(BJ) added, from many docked starts at a few sites of each kind and from the lowest poses, by climbing from half-made bonds and by driving them. A second search with a learned potential proposed further paths. DFT followed the likeliest paths of the likeliest sorts, going by their tops and by how firmly their products are held. A product is its own path's, and a lower one may lie at another site. A saddle has a negative curvature in DFT, and was followed down on both sides. No barrier was searched for between the gas, the bound state and a path's own start. A lower path, or another reaction altogether, may exist.", "warnings": "The optimiser's points go through the program's interface for dynamics, which can warn of a trajectory's energy whenever the search jumps to an unrelated structure. A real change of electronic state at a given structure shows against its single point, and is then listed as a doubt.", "states": "All of these are r²SCAN+rVV10's, unless a key names another method. An atom's number is its place in the cell, and a bonded neighbour is any atom within about 1.3 times the sum of the covalent radii, which at a saddle can be a mere contact. Energies count from the surface before the step, with any arriving gas far away. An imaginary wavenumber is from DFT's curvature along a direction that the optimiser's model gave, so its size is a lower limit. A slab's gap and edges are those of the whole thin slab at its k-points, surface states and underside included, so they aren't the material's own. Where a molecule has no bound empty level, its LUMO is a state of its box. The dipole is the whole cell's, and is positive where its positive end is on top. Lists of vibrations hold the other atoms still, and so can give a smaller imaginary one. Positions are those of the molecule and the atoms that hold it, with the vacuum along +z."}, "known_errors": ["This method's transition states missed our check against measurements: r²SCAN+rVV10 put 18 of 19, mostly of small molecules on silicon and metals, lower against the gas than experiments do, and was off by 0.38 eV on average (76% of their mean size, or 3.7 decades in a rate at 250 °C), and rev-vdW-DF2 by 0.30 eV (59%). A second check judged r²SCAN+rVV10's mean errors by pass marks that we fixed beforehand. Its measurements are mostly of small molecules, and its desorptions mostly of weakly bound ones, near 200 K. The 55 free-energy barriers to desorption from metals were 22% off, mostly too high, which passes, but is no better than guessing one value for all (rev-vdW-DF2 was 30% off, mostly too low, and misses). Without Au and Ag r²SCAN+rVV10's error is 32%, which would miss. The 31 on bare oxides and graphite were 18% off, which passes (rev-vdW-DF2 was 29% off, and misses). The 20 prefactors of desorption were 1.5 decades off, mostly too high, which only just passes, but is no better than guessing one value for all. The 16 free-energy barriers to a first reaction on metals were 26% off, mostly too low, which misses (rev-vdW-DF2 was 26% off, mostly too low, and misses). The 14 free-energy barriers to a layer's decomposition on metals were 51% off, mostly too high, which misses, and is no better than guessing one value for all (rev-vdW-DF2 was 50% off, and misses). The worst was four times too high, in a perfect layer that left its fragments no free site, and 3 more layers gave no value. The 10 chances that a precursor reacts at a collision were 4.2 decades off, too high in 8, which misses, and is no better than guessing one value for all (rev-vdW-DF2 was 4.0 decades off, too high in 8, and misses). About half of those references are our estimates from the dose that saturates a face, whereas the calculation is for its best site. The 12 chances that H₂ or CH₄ reacts at a collision with a metal were 1.6 decades off, too high in 12, which passes (rev-vdW-DF2 was 1.0 decades off, too high in 10, and passes). The 43 full layers' densities were 27% off, which misses. On metals the outcome was right for 42 of 43 molecules that react on heating, and 18 of 27 that leave whole, which misses. Another 5 of its slowest cases hadn't ended. No rate was checked for a precursor of Mo, Ru or Hf, on a native oxide, or for any precursor on a layer.", "In r²SCAN+rVV10, 39 bound states moved by 0.02 eV on average (1% of the binding), and by 0.2 eV at most. The tops of 34 fastest reactions moved by 0.11 eV (11% of the barrier): four were lower by 0.1 to 0.5 eV, and three were higher, the worst by 0.8 and 1.2 eV. Once a slower reaction's top fell by 0.5 eV, which made it the fastest. Both searches share their potentials and their rules for sites, so they can miss the same path.", "Outside the rates, energies are electronic ones, extrapolated to no smearing, with no zero-point, thermal or entropy terms and no spin–orbit coupling. They hold for this slab and coverage, and the slab's size wasn't varied for this case.", "The face is one ideal slab, without steps, defects or impurities other than any that its description names, and it carries one such molecule in each cell.", "These are calculated steps on ideal slabs, and no forecast of whether or where a film grows, even where the methods agree. A rule that we built on such steps called 22 of 50 published cases of selective deposition rightly (44%), where always saying “no selectivity” gets 25.", "The Si₃N₄ slab isn't in its lowest form. The values here count from the slab as it was prepared, unless they say otherwise."], "doubts": ["This is one patch of 1.2 nm² of one glass, whose sites differ from each other and from other patches'. Its top has tetrahedra that share an edge, which may be unusually reactive."], "binding": {"reference": "The binding counts from another form of the surface, 0.02 eV below the prepared one in r²SCAN+rVV10, which was met in this search, so that the surface's own rearrangement isn't taken for binding. “The surface alone” below is that form, whose levels and dipole can differ from the prepared one's.", "value": {"quantity": "adsorption energy, which is negative where it binds. With its sign turned it's the barrier to desorption, if none lies in the way of adsorption", "eV": {"r²SCAN+rVV10": -0.89, "HSE06-D3(BJ)": -0.98, "optB88-vdW": -0.97, "rev-vdW-DF2": -0.82, "ωB97M-V": -0.91}, "agreement": "The slab's 5 methods with dispersion agree on the sign, and span 0.16 eV, or 18% of r²SCAN+rVV10's value."}, "relaxed_poses_above_the_lowest_in_r²SCAN+rVV10_eV": "0.00, 0.00, 0.02, 0.09, 0.13, 0.15, 0.17. These are the relaxations' own energies, before any search for a lower magnetic state.", "held_by": "1 hydrogen bond between its H and the face's N", "shortest_distances_Å": {"its H to the face's N": 2.11}, "states": {"the surface alone": {"bonded_neighbours_Å": {"H87": "N68 1.01", "N103": "H104 1.01, H105 1.01, Si71 1.72"}, "bader_charges_e": {"H87": 0.41, "N103": -1.57}, "gap_eV": {"r²SCAN+rVV10": 3.91, "HSE06-D3(BJ)": 4.6}, "band_edges_from_the_vacuum_eV": {"r²SCAN+rVV10": {"highest_filled": -4.76, "lowest_empty": -0.85}, "HSE06-D3(BJ)": {"highest_filled": -5.39, "lowest_empty": -0.79}}, "dipole_e_Å": 0.33}, "the free molecule": {"bonded_neighbours_Å": {"N106": "H113 1.01, H114 1.01, C107 1.39", "C108": "H115 1.08, C109 1.39, C107 1.40", "H114": "N106 1.01"}, "bader_charges_e": {"N106": -1.15, "C108": -0.02, "H114": 0.39}, "homo_lumo_gap_eV": {"r²SCAN+rVV10": 4.29, "HSE06-D3(BJ)": 5.05}}, "the bound molecule": {"bonded_neighbours_Å": {"H87": "N68 1.01", "N103": "H105 1.01, H104 1.01, Si71 1.73", "N106": "H113 1.01, H114 1.02, C107 1.37", "C108": "H115 1.09, C109 1.39, C107 1.41", "H114": "N106 1.02"}, "bader_charges_e": {"H87": 0.42, "N103": -1.55, "N106": -1.24, "C108": -0.04, "H114": 0.46, "sum over the atoms from the gas": -0.02}, "gap_eV": {"r²SCAN+rVV10": 3.84, "HSE06-D3(BJ)": 4.38}, "dipole_e_Å": 0.05}}, "vibrations": {"method": "r²SCAN+rVV10, harmonic, with imaginary wavenumbers written as negative", "moving_atoms": "C6H9N2", "zero_point_energy_less_the_reactants_eV": 0.04, "wavenumbers_per_cm": [3607, 3588, 3501, 3378, 3182, 3159, 3153, 3140, 3136, 1662, 1641, 1604, 1569, 1529, 1496, 1374, 1364, 1333, 1198, 1174, 1132, 1060, 1045, 1009, 986, 974, 888, 884, 843, 839, 762, 720, 701, 668, 632, 616, 541, 529, 516, 424, 399, 342, 251, 236, 218, 96, 90, 65, 58, 42, 31]}, "positions_Å": "N68 7.26 0.27 12.85; Si71 11.98 1.38 13.25; H87 7.63 0.06 13.77; N103 11.56 1.63 14.91; H104 12.30 1.30 15.52; H105 11.34 2.59 15.17; N106 9.18 -0.22 15.76; C107 8.03 0.38 16.19; C108 6.78 -0.25 16.07; C109 5.62 0.37 16.50; C110 5.66 1.63 17.09; C111 6.90 2.26 17.23; C112 8.06 1.65 16.79; H113 9.12 -1.04 15.18; H114 9.98 0.37 15.54; H115 6.74 -1.24 15.61; H116 4.67 -0.14 16.38; H117 4.76 2.11 17.44; H118 6.95 3.24 17.70; H119 9.02 2.14 16.93"}, "reactions": [{"sort": "scission of its N–H bond", "equation": "aniline → NHPh* + H*, by N–H scission, opening one of the face's Si–N bonds", "reacting_bonds": {"where_the_path's_search_began": "with the molecule's H brought to an NH bonded to two Si, and its N to a Si atom bonded to four N and one Si, across the bond between those", "bonds_to_form": ["H114–N72", "N106–Si69"], "bonds_to_break": ["N106–H114", "N72–Si69"]}, "outcome": "Two saddles were found on the path.", "reference": "Its energies count from the prepared surface, unlike the binding's. A barrier from the bound molecule, and the rates, take each state from its own form of the surface, and the plain difference of the two states' energies is 0.02 eV larger.", "values": [{"quantity": "barrier, from the bound molecule to the highest saddle", "eV": {"r²SCAN+rVV10": 1.58, "HSE06-D3(BJ)": 1.59, "optB88-vdW": 1.59, "rev-vdW-DF2": 1.53, "ωB97M-V": 1.71}, "agreement": "The slab's 5 methods with dispersion span 0.18 eV, or 11% of r²SCAN+rVV10's value."}, {"quantity": "energy of the highest saddle, from the reactants apart", "eV": {"r²SCAN+rVV10": 0.69, "HSE06-D3(BJ)": 0.61, "optB88-vdW": 0.62, "rev-vdW-DF2": 0.71, "ωB97M-V": 0.8}, "agreement": "The slab's 5 methods with dispersion agree on the sign, and span 0.19 eV, or 28% of r²SCAN+rVV10's value."}, {"quantity": "reaction energy with all the products on the surface, from the reactants apart", "eV": {"r²SCAN+rVV10": -0.73, "HSE06-D3(BJ)": -0.81, "optB88-vdW": -0.8, "rev-vdW-DF2": -0.63, "ωB97M-V": -0.74}, "agreement": "The slab's 5 methods with dispersion agree on the sign, and span 0.18 eV, or 25% of r²SCAN+rVV10's value."}], "states": [{"state": "the path's start", "is": "a minimum", "energy_eV": -0.71, "lengths_Å": {"H114–N72": 3.6, "N106–Si69": 3.99, "N106–H114": 1.01, "N72–Si69": 1.74}, "bonded_neighbours_Å": {"Si69": "N50 1.73, N70 1.74, N72 1.74, N57 1.78, Si59 2.40", "N72": "H90 1.01, Si69 1.74, Si59 1.75", "N106": "H113 1.01, H114 1.01, C107 1.38", "H114": "N106 1.01"}, "bader_charges_e": {"Si69": 3.17, "N72": -1.96, "N106": -1.22, "H114": 0.44, "sum over the atoms from the gas": -0.02}, "gap_eV": {"r²SCAN+rVV10": 3.75, "HSE06-D3(BJ)": 4.42}, "dipole_e_Å": 0.4}, {"state": "saddle 1", "is": "a saddle", "energy_eV": 0.69, "lengths_Å": {"H114–N72": 1.26, "N106–Si69": 2.05, "N106–H114": 1.36, "N72–Si69": 1.89}, "angles_deg": {"N106–H114–N72": 134, "Si69–N72–H114": 76, "H114–N106–Si69": 69, "N72–Si69–N106": 75}, "imaginary_wavenumber_per_cm": 1411, "bonded_neighbours_Å": {"Si69": "N57 1.77, N70 1.80, N50 1.81, N72 1.89, N106 2.05, Si59 2.52", "N72": "H90 1.03, H114 1.26, Si59 1.78, Si69 1.89", "N106": "H113 1.01, C107 1.40, Si69 2.05", "H114": "N72 1.26"}, "bader_charges_e": {"Si69": 3.17, "N72": -1.86, "N106": -1.37, "H114": 0.5, "sum over the atoms from the gas": -0.17}, "gap_eV": {"r²SCAN+rVV10": 3.55, "HSE06-D3(BJ)": 4.28}, "dipole_e_Å": 0.47}, {"state": "intermediate 1", "is": "a minimum", "energy_eV": -0.46, "lengths_Å": {"H114–N72": 1.01, "N106–Si69": 1.84, "N106–H114": 2.76, "N72–Si69": 1.97}}, {"state": "saddle 2", "is": "a saddle", "energy_eV": -0.31, "lengths_Å": {"H114–N72": 1.01, "N106–Si69": 1.78, "N106–H114": 2.77, "N72–Si69": 2.55}, "angles_deg": {"N106–H114–N72": 82, "Si69–N72–H114": 102, "H114–N106–Si69": 77, "N72–Si69–N106": 78}, "imaginary_wavenumber_per_cm": 120, "bonded_neighbours_Å": {"Si69": "N50 1.77, N57 1.78, N106 1.78, N70 1.79", "N72": "H114 1.01, H90 1.02, Si59 1.72", "N106": "H113 1.01, C107 1.38, Si69 1.78", "H114": "N72 1.01"}, "bader_charges_e": {"Si69": 3.15, "N72": -1.6, "N106": -1.54, "H114": 0.38, "sum over the atoms from the gas": -0.45}, "gap_eV": {"r²SCAN+rVV10": 3.64, "HSE06-D3(BJ)": 4.13}, "dipole_e_Å": 0.44}, {"state": "the path's end", "is": "a minimum", "energy_eV": -0.73, "lengths_Å": {"H114–N72": 1.01, "N106–Si69": 1.76, "N106–H114": 3.29, "N72–Si69": 3.32}, "bonded_neighbours_Å": {"Si69": "N50 1.73, N57 1.75, N70 1.76, N106 1.76", "N72": "H90 1.01, H114 1.01, Si59 1.74", "N106": "H113 1.02, C107 1.39, Si69 1.76", "H114": "N72 1.01"}, "bader_charges_e": {"Si69": 3.19, "N72": -1.56, "N106": -1.53, "H114": 0.36, "sum over the atoms from the gas": -0.46}, "gap_eV": {"r²SCAN+rVV10": 3.82, "HSE06-D3(BJ)": 4.47}, "dipole_e_Å": 0.34}], "vibrations_at_its_top": {"method": "r²SCAN+rVV10, harmonic, with imaginary wavenumbers written as negative", "moving_atoms": "C6H8N2Si", "zero_point_energy_less_the_reactants_eV": -0.07, "wavenumbers_per_cm": [3514, 3278, 3211, 3177, 3160, 3152, 3136, 1656, 1633, 1615, 1592, 1523, 1491, 1384, 1370, 1286, 1246, 1202, 1175, 1107, 1096, 1049, 1016, 990, 977, 936, 904, 869, 846, 792, 766, 748, 717, 641, 615, 594, 562, 528, 514, 448, 428, 397, 332, 282, 202, 164, 122, 104, 49, 46, -1406]}, "positions_Å": {"saddle 1": "N50 0.99 9.73 11.85; N57 3.04 7.98 12.12; Si59 -0.10 8.57 12.43; Si69 2.25 9.25 13.06; N70 2.91 10.90 13.30; N72 0.81 8.40 13.95; H90 1.01 7.39 14.06; N106 2.94 8.92 14.96; C107 3.75 7.92 15.50; C108 4.51 8.16 16.65; C109 5.31 7.16 17.20; C110 5.37 5.90 16.62; C111 4.61 5.66 15.48; C112 3.83 6.65 14.91; H113 3.19 9.83 15.34; H114 1.59 8.75 14.88; H115 4.48 9.14 17.12; H116 5.90 7.38 18.09; H117 5.99 5.12 17.05; H118 4.66 4.69 14.99; H119 3.28 6.47 14.00", "the path's end": "N50 0.89 9.68 12.17; N57 3.08 8.03 12.07; Si59 -0.25 8.47 12.62; Si69 2.38 9.35 12.99; N70 3.04 10.95 13.28; N72 -0.40 8.09 14.31; H90 0.46 7.92 14.82; N106 2.36 8.74 14.65; C107 3.22 7.87 15.31; C108 3.62 8.17 16.63; C109 4.45 7.31 17.34; C110 4.90 6.13 16.78; C111 4.51 5.82 15.48; C112 3.69 6.67 14.75; H113 2.12 9.52 15.26; H114 -0.92 8.80 14.82; H115 3.28 9.09 17.08; H116 4.74 7.58 18.35; H117 5.55 5.46 17.33; H118 4.86 4.90 15.00; H119 3.39 6.41 13.75"}}, {"sort": "condensation of its N–H with the face's N–H group", "equation": "NH₂* + aniline → NHPh* + NH₃", "reacting_bonds": {"where_the_path's_search_began": "in place of an NH₂ bonded to one Si", "bonds_to_form": ["H114–N103", "Si71–N106"], "bonds_to_break": ["N106–H114"], "bonds_free_to_break_or_stay": ["Si71–N103"]}, "outcome": "Two saddles were found on the path.", "reference": "Its energies count from the prepared surface, unlike the binding's. A barrier from the bound molecule, and the rates, take each state from its own form of the surface, and the plain difference of the two states' energies is 0.02 eV larger.", "values": [{"quantity": "barrier, from the bound molecule to the highest saddle", "eV": {"r²SCAN+rVV10": 1.85, "HSE06-D3(BJ)": 1.83, "optB88-vdW": 1.77, "rev-vdW-DF2": 1.72, "ωB97M-V": 1.95}, "agreement": "The slab's 5 methods with dispersion span 0.23 eV, or 12% of r²SCAN+rVV10's value."}, {"quantity": "energy of the highest saddle, from the reactants apart", "eV": {"r²SCAN+rVV10": 0.96, "HSE06-D3(BJ)": 0.85, "optB88-vdW": 0.8, "rev-vdW-DF2": 0.9, "ωB97M-V": 1.05}, "agreement": "The slab's 5 methods with dispersion agree on the sign, and span 0.25 eV, or 26% of r²SCAN+rVV10's value."}, {"quantity": "reaction energy with all the products on the surface, from the reactants apart", "eV": {"r²SCAN+rVV10": -0.78, "HSE06-D3(BJ)": -0.86, "optB88-vdW": -0.87, "rev-vdW-DF2": -0.73, "ωB97M-V": -0.81}, "agreement": "The slab's 5 methods with dispersion agree on the sign, and span 0.14 eV, or 18% of r²SCAN+rVV10's value."}, {"quantity": "reaction energy with the by-product in the gas, from the reactants apart", "eV": {"r²SCAN+rVV10": -0.27, "HSE06-D3(BJ)": -0.35, "optB88-vdW": -0.33, "rev-vdW-DF2": -0.25, "ωB97M-V": -0.32}, "agreement": "The slab's 5 methods with dispersion agree on the sign, and span 0.10 eV, or 37% of r²SCAN+rVV10's value."}, {"quantity": "desorption energy of the by-product, which includes the surface's relaxation afterwards, with no barrier searched for", "eV": {"r²SCAN+rVV10": 0.51, "HSE06-D3(BJ)": 0.51, "optB88-vdW": 0.54, "rev-vdW-DF2": 0.48, "ωB97M-V": 0.5}, "agreement": "The slab's 5 methods with dispersion agree on the sign, and span 0.06 eV, or 12% of r²SCAN+rVV10's value."}], "notes": ["Where two minima follow each other on the path, the saddle between them wasn't located. They can differ in conformation or in bonding."], "states": [{"state": "saddle 1", "is": "a saddle", "energy_eV": 0.96, "lengths_Å": {"H114–N103": 1.06, "Si71–N106": 2.51, "N106–H114": 1.7, "Si71–N103": 1.86}, "angles_deg": {"N106–H114–N103": 130, "Si71–N103–H114": 98, "H114–N106–Si71": 62, "N103–Si71–N106": 69}, "imaginary_wavenumber_per_cm": 184, "bonded_neighbours_Å": {"Si71": "N66 1.74, N70 1.75, N103 1.86, N58 1.88", "N103": "H104 1.02, H105 1.03, H114 1.06, Si71 1.86", "N106": "H113 1.02, C107 1.36", "H114": "N103 1.06"}, "bader_charges_e": {"Si71": 3.12, "N103": -1.44, "N106": -1.26, "H114": 0.51}, "gap_eV": {"r²SCAN+rVV10": 2.84, "HSE06-D3(BJ)": 3.29}, "dipole_e_Å": 0.03}, {"state": "the path's end", "is": "a minimum", "energy_eV": -0.78, "lengths_Å": {"H114–N103": 1.01, "Si71–N106": 1.72, "N106–H114": 3.27, "Si71–N103": 3.98}, "bonded_neighbours_Å": {"Si71": "N106 1.72, N66 1.74, N70 1.78, N58 1.80", "N103": "H104 1.01, H114 1.01, H105 1.02", "N106": "H113 1.02, C107 1.38, Si71 1.72", "H114": "N103 1.01"}, "bader_charges_e": {"Si71": 3.18, "N103": -1.09, "N106": -1.63, "H114": 0.36}, "gap_eV": {"r²SCAN+rVV10": 3.73, "HSE06-D3(BJ)": 4.24}, "dipole_e_Å": 0.27}, {"state": "the surface after the step", "is": "a minimum", "lengths_Å": {"Si71–N106": 1.72}, "bonded_neighbours_Å": {"Si71": "N106 1.72, N66 1.74, N70 1.78, N58 1.79", "N106": "H113 1.01, C107 1.38, Si71 1.72"}, "bader_charges_e": {"Si71": 3.18, "N106": -1.58}, "gap_eV": {"r²SCAN+rVV10": 3.83, "HSE06-D3(BJ)": 4.43}, "band_edges_from_the_vacuum_eV": {"r²SCAN+rVV10": {"highest_filled": -4.91, "lowest_empty": -1.08}, "HSE06-D3(BJ)": {"highest_filled": -5.44, "lowest_empty": -1.01}}, "dipole_e_Å": 0.22}]}], "rates": {"about": "Rates are by transition-state theory, from each named method's energies on r²SCAN+rVV10's structures, with a value for each temperature. The spread is the range of the methods' logarithms. rev-vdW-DF2 and optB88-vdW are close kin, so their agreement shows little. Gases are ideal, with their translation, rigid rotation, symmetry number and spin. Calculated vibrations are r²SCAN+rVV10's harmonic ones, of the whole molecule and of the surface's light atoms that it engages. A small imaginary one counts as real, and any under 50 cm⁻¹ is raised to that. Estimated vibrations come from a rule of ours, which turns a gas's rigid motions into soft vibrations and is fitted to calculated ones, so their prefactors are only typical ones. On 919 calculated states, most of them outside that fit, it misses the free energy's thermal part by 12% on average (about 13-fold in a rate at 280 °C), and by far more with bulky ligands, so it's shifted to match a like calculated state where there is one. Every site is taken to cover 0.2 nm², to match the calculated one, to ignore its neighbours and to trap each molecule that strikes it while it's empty. Desorption follows from that by detailed balance. “At once” marks a constant over kT/h, about 10¹³ s⁻¹, where this theory fails and no spread is given. A reaction's rate is how fast an unreacted site is converted for good, if that were its only reaction. A product can fall back until its by-product leaves, or until a further step uses it up, which is assumed to take a second. Only the time that a site spends unreacted is counted, so a rate can exceed that step's. The rate includes the wait for a molecule, so it can't exceed the collisions, and methods that all reach that limit may still differ on the barrier. Tunnelling, other conformers and a weakly bound molecule's free gliding are left out, so the spread isn't the whole error. These are single steps on an ideal face, and not rates of growth.", "celsius": [150, 250, 350, 450], "gas_pressure_Pa": 10, "log10_collisions_with_a_site_per_second": [4.4, 4.4, 4.3, 4.3], "the_whole_molecule": {"vibrations": "calculated", "entropy_of_adsorption_J_per_mol_K_at_250_C_and_1_bar": -172, "desorption": {"log10_prefactor_per_second_at_250_C": 17.1, "arrhenius_activation_energy_eV_at_250_C": {"r²SCAN+rVV10": 0.78, "rev-vdW-DF2": 0.71, "optB88-vdW": 0.87, "HSE06-D3(BJ)": 0.87, "ωB97M-V": 0.8}, "log10_rate_constant_per_second": {"r²SCAN+rVV10": [7.8, 9.6, 10.8, 11.7], "rev-vdW-DF2": [8.7, 10.3, 11.4, 12.1], "optB88-vdW": [6.8, 8.8, 10.1, 11.1], "HSE06-D3(BJ)": [6.8, 8.8, 10.1, 11.0], "ωB97M-V": [7.6, 9.4, 10.7, 11.5], "spread": [1.9, 1.5, 1.3, 1.1]}}, "log10_share_of_sites_taken_if_it_did_not_react": {"r²SCAN+rVV10": [-3.4, -5.2, -6.5, -7.3], "rev-vdW-DF2": [-4.2, -5.9, -7.0, -7.8], "optB88-vdW": [-2.4, -4.4, -5.8, -6.7], "HSE06-D3(BJ)": [-2.3, -4.4, -5.8, -6.7], "ωB97M-V": [-3.2, -5.1, -6.3, -7.2], "spread": [1.9, 1.5, 1.2, 1.1]}}, "reactions": [{"equation": "aniline → NHPh* + H*, by N–H scission, opening one of the face's Si–N bonds", "note": "By r²SCAN+rVV10 at 350 °C its product mostly falls back, so its rate rests on the assumed further step, and would be higher if that is quicker.", "vibrations": "calculated", "over_its_transition_state_from_the_bound_molecule": {"log10_prefactor_per_second_at_250_C": 11.9, "arrhenius_activation_energy_eV_at_250_C": {"r²SCAN+rVV10": 1.47, "rev-vdW-DF2": 1.42, "optB88-vdW": 1.48, "HSE06-D3(BJ)": 1.48, "ωB97M-V": 1.6}, "log10_rate_constant_per_second": {"r²SCAN+rVV10": [-5.7, -2.3, 0.0, 1.6], "rev-vdW-DF2": [-5.0, -1.8, 0.4, 2.0], "optB88-vdW": [-5.8, -2.4, -0.1, 1.6], "HSE06-D3(BJ)": [-5.7, -2.4, -0.1, 1.6], "ωB97M-V": [-7.1, -3.5, -1.0, 0.8], "spread": [2.1, 1.7, 1.4, 1.2]}}, "log10_reverse_rate_constant_per_second": {"r²SCAN+rVV10": [-2.9, 0.0, 2.1, 3.5], "rev-vdW-DF2": [-2.0, 0.8, 2.7, 4.1], "optB88-vdW": [-2.9, 0.1, 2.1, 3.5], "HSE06-D3(BJ)": [-3.0, 0.0, 2.0, 3.5], "ωB97M-V": [-4.3, -1.1, 1.1, 2.7], "spread": [2.3, 1.9, 1.6, 1.4]}, "log10_rate_of_first_reaching_its_product_per_site_per_second": {"r²SCAN+rVV10": [-9.0, -7.5, -6.5, -5.7], "rev-vdW-DF2": [-9.3, -7.7, -6.6, -5.8], "optB88-vdW": [-8.1, -6.8, -5.9, -5.2], "HSE06-D3(BJ)": [-8.1, -6.7, -5.8, -5.1], "ωB97M-V": [-10.3, -8.6, -7.3, -6.4], "spread": [2.2, 1.9, 1.5, 1.3]}, "log10_rate_per_site_per_second_if_it_were_the_only_reaction": {"r²SCAN+rVV10": [-9.0, -7.9, -8.6, -9.2], "rev-vdW-DF2": [-9.3, -8.6, -9.4, -9.9], "optB88-vdW": [-8.1, -7.1, -7.9, -8.7], "HSE06-D3(BJ)": [-8.1, -7.0, -7.8, -8.6], "ωB97M-V": [-10.3, -8.6, -8.5, -9.2], "spread": [2.2, 1.6, 1.6, 1.3]}}, {"equation": "NH₂* + aniline → NHPh* + NH₃", "vibrations": "calculated and estimated", "over_its_transition_state_from_the_bound_molecule": {"log10_prefactor_per_second_at_250_C": 11.6, "arrhenius_activation_energy_eV_at_250_C": {"r²SCAN+rVV10": 1.8, "rev-vdW-DF2": 1.67, "optB88-vdW": 1.72, "HSE06-D3(BJ)": 1.77, "ωB97M-V": 1.9}, "log10_rate_constant_per_second": {"r²SCAN+rVV10": [-9.8, -5.7, -3.0, -1.0], "rev-vdW-DF2": [-8.3, -4.5, -1.9, -0.1], "optB88-vdW": [-8.9, -5.0, -2.3, -0.4], "HSE06-D3(BJ)": [-9.6, -5.5, -2.8, -0.8], "ωB97M-V": [-11.1, -6.7, -3.8, -1.7], "spread": [2.8, 2.2, 1.9, 1.6]}}, "log10_reverse_rate_constant_per_second": {"r²SCAN+rVV10": [-8.1, -4.1, -1.3, 0.7], "rev-vdW-DF2": [-6.9, -3.1, -0.5, 1.4], "optB88-vdW": [-7.2, -3.4, -0.7, 1.2], "HSE06-D3(BJ)": [-7.8, -3.8, -1.1, 0.9], "ωB97M-V": [-9.6, -5.3, -2.3, -0.2], "spread": [2.7, 2.2, 1.8, 1.6]}, "desorption_of_its_by_product": {"log10_prefactor_per_second_at_250_C": 16.4, "arrhenius_activation_energy_eV_at_250_C": {"r²SCAN+rVV10": 0.49, "rev-vdW-DF2": 0.46, "optB88-vdW": 0.51, "HSE06-D3(BJ)": 0.49, "ωB97M-V": 0.47}, "log10_rate_constant_per_second": {"r²SCAN+rVV10": [10.6, 11.7, 12.5, 13.0], "rev-vdW-DF2": [10.9, 12.0, 12.7, "at once"], "optB88-vdW": [10.3, 11.5, 12.2, 12.8], "HSE06-D3(BJ)": [10.6, 11.7, 12.4, 13.0], "ωB97M-V": [10.8, 11.8, 12.6, 13.1], "spread": [0.6, 0.5, 0.5, null]}}, "log10_chance_that_a_colliding_molecule_reacts_before_it_leaves": {"r²SCAN+rVV10": [-17.7, -15.4, -13.8, -12.6], "rev-vdW-DF2": [-17.0, -14.8, -13.3, -12.2], "optB88-vdW": [-15.7, -13.8, -12.4, -11.5], "HSE06-D3(BJ)": [-16.3, -14.3, -12.9, -11.8], "ωB97M-V": [-18.7, -16.2, -14.5, -13.2], "spread": [3.0, 2.4, 2.1, 1.7]}, "log10_rate_per_site_per_second_if_it_were_the_only_reaction": {"r²SCAN+rVV10": [-13.2, -11.0, -9.4, -8.3], "rev-vdW-DF2": [-12.6, -10.4, -9.0, -7.9], "optB88-vdW": [-11.3, -9.4, -8.1, -7.2], "HSE06-D3(BJ)": [-11.9, -9.9, -8.5, -7.5], "ωB97M-V": [-14.3, -11.8, -10.1, -8.9], "spread": [3.0, 2.4, 2.0, 1.7]}}]}, "run_times": ["placing of the adsorbate's starts, by geometry alone: 3 s on 4 vCPUs (AMD EPYC).", "relaxations with a learned potential, and not DFT, 2 runs (119 atoms): 1 to 42 s each on one shared H100.", "anneals by molecular dynamics, and relaxations with a learned potential, and not DFT, 3 runs (115 to 119 atoms): 43 to 58 s each on one shared H100.", "search for poses with the learned potential PET-MAD-S 1.6.0 and D3 (119 atoms): 1,828 s on 16 vCPUs (AMD EPYC).", "r²SCAN+rVV10 relaxation, with the learned potential PET-MAD choosing the steps, 13 runs (105 to 119 atoms): 28 to 99 s each on 16 vCPUs (AMD EPYC, Intel Xeon).", "r²SCAN+rVV10 single point, with a search for lower electronic states, 20 runs (105 to 119 atoms): 34 to 91 s each on 16 vCPUs (AMD EPYC, Intel Xeon).", "r²SCAN+rVV10 relaxation of a molecule in the DFT code, with the learned potential PET-MAD choosing the steps, 2 runs (4 to 14 atoms): 13 to 25 s each on 8 vCPUs (AMD EPYC).", "r²SCAN+rVV10 single point of a molecule in the DFT code, with a search for lower electronic states, 2 runs (4 to 14 atoms): 18 to 47 s each on 8 vCPUs (AMD EPYC).", "search for the step's paths with the learned potential PET-MAD and D3(BJ), 2 runs (119 atoms): 3,100 to 5,198 s each on 16 vCPUs (AMD EPYC, Intel Xeon).", "first guesses at the step's saddles with the learned potential PET-MAD and D3(BJ), 2 runs (119 atoms): 478 to 526 s each on 16 vCPUs (AMD EPYC).", "searches for saddles and their ends with a learned potential, and not DFT, 6 runs (119 atoms): 38 to 296 s each on one shared H100.", "turning groups about their bonds, with no energies, 2 runs: 2 s each on 4 vCPUs (AMD EPYC).", "checks of the proposed structures with the learned potential PET-MAD and D3(BJ), 2 runs (119 atoms): 225 to 311 s each on 8 vCPUs (AMD EPYC).", "r²SCAN+rVV10 search for saddles and their ends in the DFT code, with the learned potential PET-MAD choosing the steps, 3 runs (119 atoms): 1,095 to 1,308 s each on 16 vCPUs (AMD EPYC, Intel Xeon).", "rev-vdW-DF2 single point of a molecule in the DFT code, with a search for lower electronic states, 2 runs (4 to 14 atoms): 13 to 17 s each on 8 vCPUs (AMD EPYC).", "optB88-vdW single point of a molecule in the DFT code, with a search for lower electronic states, 2 runs (4 to 14 atoms): 15 to 16 s each on 8 vCPUs (AMD EPYC).", "HSE06-D3(BJ) single point of a molecule in the DFT code, with a search for lower electronic states, 2 runs (4 to 14 atoms): 14 to 32 s each on 8 vCPUs (AMD EPYC).", "ωB97M-V single point of a molecule in the DFT code, with a search for lower electronic states, 2 runs (4 to 14 atoms): 39 to 78 s each on 8 vCPUs (AMD EPYC).", "rev-vdW-DF2 single point, with a search for lower electronic states, 3 runs (105 to 119 atoms): 24 to 31 s each on 16 vCPUs (AMD EPYC).", "optB88-vdW single point, with a search for lower electronic states, 3 runs (105 to 119 atoms): 26 to 34 s each on 16 vCPUs (AMD EPYC).", "HSE06-D3(BJ) single point, with a search for lower electronic states, 3 runs (105 to 119 atoms): 12 to 21 s each on one H200.", "ωB97M-V single point, with a search for lower electronic states, 3 runs (105 to 119 atoms): 19 to 28 s each on one H200.", "rev-vdW-DF2 single points on 4 structures in the DFT code, with a search for lower electronic states (119 atoms): 120 s on 16 vCPUs (AMD EPYC).", "optB88-vdW single points on 4 structures in the DFT code, with a search for lower electronic states (119 atoms): 115 s on 16 vCPUs (AMD EPYC).", "HSE06-D3(BJ) single points on 4 structures in the DFT code, with a search for lower electronic states (119 atoms): 65 s on one H200.", "ωB97M-V single points on 4 structures in the DFT code, with a search for lower electronic states (119 atoms): 89 s on one H200.", "rev-vdW-DF2 single points on 5 structures in the DFT code, with a search for lower electronic states (119 atoms): 145 s on 16 vCPUs (AMD EPYC).", "optB88-vdW single points on 5 structures in the DFT code, with a search for lower electronic states (119 atoms): 143 s on 16 vCPUs (AMD EPYC).", "HSE06-D3(BJ) single points on 5 structures in the DFT code, with a search for lower electronic states (119 atoms): 56 s on one H200.", "ωB97M-V single points on 5 structures in the DFT code, with a search for lower electronic states (119 atoms): 130 s on one H200.", "r²SCAN+rVV10 force constants by finite differences in the DFT code, 11 runs (105 to 119 atoms): 107 to 418 s each on 16 vCPUs (AMD EPYC).", "r²SCAN+rVV10 force constants by finite differences in the DFT code (14 atoms): 442 s on 8 vCPUs (AMD EPYC)."]}